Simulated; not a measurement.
{"formula": "TiCrIrAl", "space_group": "F-43m", "property": "magnetic ground state among collinear orders", "method": {"name": "r²SCAN", "program": "dft", "known_error": "On metals of V to Ni other than oxides and halides in our tests, it told rightly whether a magnet has a net moment or is an antiferromagnet in 82 of 96, made strong magnets' net moments 14% too large on average, and gave moments to 13 of 22 that have no magnetic order. Its competing phases and elements may have used any of our builds. Put on one zero, their energies agreed within 0.13 meV per atom in nine of ten, but about one magnetic run in fifty ended in another state."}, "notes": ["The moments are spins alone, and a site's is that within a sphere whose radius is about 0.4 of its atom's shortest bond.", "The values with spin–orbit coupling rest on a further run, with no atom moved and the spins started along c. All the others leave it out.", "r²SCAN puts the magnetic metals Cr, Fe and Co too low in energy beside many of their compounds, so one that has been made can seem unstable, most of all where that element is among its competing phases.", "r²SCAN can give a metal moments that are too large, or that the real one lacks, and can choose the wrong order."], "caution": "Some of these results are doubtful; see the notes after them.", "values": {"magnetic_order": "ferromagnetic", "kind_of_order_is_decided_in_this_method": false, "net_moment_μB_per_formula_unit": 2.0, "magnetisation_T": 0.41, "site_moments_μB": {"Ti": [-0.29, -0.37], "Cr": [2.89, 1.49], "Ir": [0.09, 0.05]}, "spin_polarisation_at_fermi_level_percent": -100, "whole_band_gap_of_the_insulating_spin_eV": 0.51, "with_spin_orbit": {"sizes_of_spin_moments_μB": {"Ti": 0.24, "Cr": {"from": 1.24, "to": 2.94}}, "net_spin_moment_μB_per_formula_unit": 2.0}, "without_it_on_the_same_k_points": {"sizes_of_spin_moments_μB": {"Ti": 0.33, "Cr": {"from": 1.51, "to": 2.89}}, "net_spin_moment_μB_per_formula_unit": 2.0}, "list_of_orders": [{"order": "parallel spins", "energy_meV_per_magnetic_atom": 0}, {"order": "spins opposed in 1/4 of the Cr–Cr pairs at 4.30 Å and half at 6.08 Å", "energy_meV_per_magnetic_atom": 15.6}, {"order": "spins opposed in half of the Cr–Cr pairs at 4.30 Å and all at 6.08 Å", "energy_meV_per_magnetic_atom": 55}, {"order": "spins opposed in 2/3 of the Cr–Cr pairs at 4.30 Å and none at 6.08 Å", "energy_meV_per_magnetic_atom": 93}]}, "structure": {"cell": {"a": 6.081}, "sites": [["Ti", "4a", 0, 0, 0], ["Cr", "4c", 0.25, 0.25, 0.25], ["Ir", "4d", 0.75, 0.75, 0.75], ["Al", "4b", 0.5, 0.5, 0.5]], "relaxed_in": "r²SCAN", "starting_structure": "a calculated one from the Open Quantum Materials Database"}, "ground_state": {"method": "r²SCAN", "program": "dft", "energy_above_hull_meV_per_atom": 38}, "notes_on_the_results": {"notes": ["By their coarse meshes of k-points, the list's energies can be several meV off.", "The polarisation is averaged over about 0.1 eV, and is negative since it favours the minority spin.", "The magnetic order is undecided, since the lowest states are too close to rank with confidence. One of them has opposed spins and no net moment, and the values are for another. The opposed moments on Ti are too small to count in the order's name, and over 0.5 μB they would make it ferrimagnetic.", "This is the lowest state found from seven collinear starts. The list's distances and energies, per Cr, are from rougher runs with fewer k-points, on the structure to which parallel spins first relaxed. With the two compared states relaxed and with the full k-points, the best other state lies 3.1 meV per Cr higher. The best other state turns over less often than the simplest orders do, as with two layers up and two down, or unevenly, as with one spin in four. Against parallel spins, the lowest of the simplest lies at +70 meV per Cr with the full k-points. The list leaves out further states, from +109 up.", "Parallel spins gain 14.8 meV per Cr by a distortion that changes the crystal's symmetry, to which an opposed order led, and the comparison allows for that.", "A distortion to a lower symmetry shifts atoms by up to 0.06 Å, which is averaged out in the structure that is given.", "It is a half-metal, with its gap in the majority spin.", "Spin–orbit coupling takes the ground state's density of states at the Fermi level from 0.69 to 0.29 per eV per atom. So large a change may come from a sharp peak, and is then unreliable."]}}